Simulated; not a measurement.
{"material": "amorphous SiO₂/largely crystalline HfO₂ with an oxide layer of 75% Ba and 25% Ta", "family": "dipole layers between amorphous silica and largely crystalline hafnia", "design": {"dopant": "Ta", "codopant": "Ba", "share": 75}, "added_cations_1e14_per_cm2": {"Ba": 5.44, "Ta": 1.81}, "method": "Learned potentials made this structure. NEP89 quenched the two films, and PET-MAD relaxed them, and then, with every mass set to 25 u, melted the middle of the stack at 5000 K, held it at 3200 K for 4.5 ps, cooled it to 1400 K in 9 ps and then to 100 K, and relaxed it. r²SCAN at 500 eV (PAW, Γ point, dipole correction) then relaxed it for up to 12 steps, towards 0.12 eV/Å. Atoms tagged 0 stayed where the potentials put them, and those tagged 2 moved as one body. The undoped stacks' and crystalline oxides' values were calculated beforehand in the DFT code, with the same PAW files. A threshold shift is the vacuum step of a blank, which is the same stack with a layer of HfO₂, less this stack's.", "check_against_measurements": "This method missed its check: for six elements, differences between mean shifts were 0.32 V off, where 0.25 was allowed and predicting no change gives 0.44. That supports a large change's direction, and not its size. The other quantities are unchecked. No measured shift was compared for Ba.", "limits": "There is no silicon channel, gate metal or fixed charge, and the layer was put at the interface by hand. The potentials have no explicit long-range electrostatics. PET-MAD's energies favour large dipoles more than r²SCAN's do, so it probably exaggerates differences between layers. The slab's free faces can set its gap. The melt's height is fixed by an assumed volume for each oxide, which the added thickness mostly repeats.", "note": "This is one small glass. Its step scatters from glass to glass by 0.6 to 1.2 V, depending on the layer, so only the mean of many is a prediction. A state's shares are as the DFT code divides it among the atoms, and another division would give other shares.", "zero_of_the_shifts": "The blank only adds HfO₂ to HfO₂, which should shift nothing, yet its vacuum step lies 0.26 ± 0.05 V from that of the stack with no layer, for an unknown cause. So the zero of these shifts is unsure by about that much, and those from the blank were mostly more negative than the measured ones.", "threshold_shift_of_all_cells_V": {"mean": -1.09, "standard_error": 0.079, "cells": 127, "mean_from_the_stack_with_no_layer": -0.825}, "r2SCAN": {"vacuum_step_hafnia_less_silica_eV": -0.326, "slab_gap_eV": 4.31, "highest_filled_state_shares": {"O": 0.96, "Si": 0.0, "Hf": 0.04, "Ba": 0.0, "Ta": 0.0}, "lowest_empty_state_shares": {"O": 0.57, "Si": 0.04, "Hf": 0.23, "Ba": 0.11, "Ta": 0.04}, "threshold_shift_V": -1.35, "largest_force_left_eV_per_angstrom": 0.067, "dopants": {"Ba": {"effective_coordination_number": 5.09, "oxygen_bond_angstrom": 2.689, "share_of_its_oxygens_on_Si": 0.52, "share_of_its_oxygens_on_Hf": 0.44}, "Ta": {"effective_coordination_number": 4.57, "oxygen_bond_angstrom": 1.912, "share_of_its_oxygens_on_Si": 0.2, "share_of_its_oxygens_on_Hf": 0.6}}, "Si_O_Si_bridges": 44, "oxygens_on_one_Si": 8, "O_O_bonds": 0}, "structure_from_the_learned_potentials": {"cell_angstrom": [10.5, 10.5, 30.0], "elements": "O O O O Si O O Si Si Si O O Si O O O O Si Si O O O O O Si Si O Si O O O O O Si Si Si O Si Si Si Si O O O O O O Si O O O O O O O O O O Si Si Si O O Si O O Si O O O Si O O O Hf O O Hf O O O Hf O O Hf O Hf Hf O O O O Hf Hf Hf O O O Hf Hf O O O O O O O Hf Hf Hf Hf O O Hf Hf O O O O Hf O O Hf Hf O Hf O Hf O O O Hf O O O O O O Hf O O O O O Ba O O O Ba Ba O O O Ba Ba O O O Ta O Ba Ta O", "tags": "0100101111100111011011101001101010000000011100100110101000010000011011102121121212222122211211122112222222111111122211111211211212121212222212111111111111111111111", "positions_angstrom": [[6.782, 2.084, 7.65], [8.349, 8.448, 10.879], [2.41, 1.189, 8.448], [6.141, 0.869, 5.411], [2.438, 8.775, 11.214], [6.708, 7.78, 6.679], [3.936, 7.995, 11.176], [10.292, 2.318, 10.993], [9.732, 5.082, 9.847], [3.843, 10.221, 13.543], [3.535, 3.686, 13.478], [4.824, 8.987, 5.532], [7.979, 6.825, 7.097], [5.551, 2.626, 11.904], [4.76, 5.707, 10.409], [8.278, 5.826, 10.171], [10.348, 5.186, 8.332], [2.74, 2.093, 9.777], [7.834, 7.375, 9.806], [9.706, 1.882, 8.053], [1.333, 2.453, 10.476], [7.763, 9.155, 13.46], [6.228, 7.616, 9.578], [5.014, 4.557, 7.848], [5.115, 1.19, 11.308], [10.426, 5.354, 6.717], [1.465, 5.712, 6.265], [0.298, 6.599, 12.348], [2.035, 9.179, 9.683], [2.702, 5.34, 8.543], [0.22, 5.689, 10.982], [10.083, 3.88, 6.16], [9.439, 3.559, 10.306], [9.359, 0.531, 8.887], [7.016, 2.098, 6.038], [4.957, 0.007, 6.139], [5.346, 5.989, 5.589], [6.513, 0.741, 8.507], [1.21, 9.049, 8.171], [5.143, 7.518, 6.199], [9.977, 2.309, 6.506], [5.117, 0.124, 12.548], [10.152, 2.423, 12.567], [0.89, 5.865, 13.637], [9.336, 6.486, 6.222], [7.905, 10.429, 8.526], [3.605, 1.124, 10.734], [2.366, 6.455, 7.416], [0.948, 1.643, 6.172], [4.189, 8.969, 14.503], [6.112, 0.92, 10.061], [7.331, 5.355, 7.286], [1.295, 7.81, 11.87], [8.602, 1.874, 5.698], [3.692, 3.401, 9.673], [1.222, 7.476, 7.961], [6.362, 3.542, 5.637], [3.753, 7.246, 7.062], [2.174, 0.802, 6.852], [5.312, 7.195, 10.841], [5.979, 4.816, 6.567], [10.334, 9.829, 8.446], [5.356, 10.391, 7.736], [4.13, 4.898, 9.164], [1.809, 9.721, 6.823], [9.195, 6.984, 12.761], [5.096, 3.373, 13.303], [3.577, 0.885, 6.031], [9.602, 0.949, 10.424], [6.401, 7.232, 12.093], [7.924, 8.035, 12.409], [8.545, 7.534, 8.417], [7.621, 5.575, 22.763], [9.277, 6.929, 20.887], [2.369, 6.694, 23.06], [3.21, 6.95, 16.122], [7.775, 4.395, 18.712], [9.371, 1.442, 23.061], [9.372, 1.698, 20.947], [7.619, 8.101, 22.571], [6.147, 8.576, 16.575], [4.119, 4.11, 24.16], [4.111, 2.854, 22.576], [5.87, 8.067, 24.522], [2.369, 1.445, 23.061], [0.497, 6.828, 18.865], [5.871, 6.693, 23.054], [4.118, 9.359, 24.157], [2.372, 5.26, 24.589], [2.512, 9.392, 20.26], [0.421, 9.647, 18.852], [0.616, 8.1, 22.573], [7.485, 8.377, 20.467], [2.178, 0.34, 18.939], [4.063, 2.8, 20.506], [5.872, 5.258, 24.583], [0.617, 2.851, 22.578], [8.538, 3.195, 15.47], [6.025, 0.548, 19.049], [5.87, 1.443, 23.059], [9.37, 2.815, 24.531], [2.367, 8.067, 24.529], [5.869, 0.007, 24.586], [2.37, 0.009, 24.587], [4.119, 0.328, 22.767], [7.619, 2.851, 22.575], [5.984, 1.633, 20.88], [9.281, 5.812, 19.161], [7.488, 3.176, 20.338], [0.75, 2.969, 20.462], [4.118, 8.036, 20.438], [2.384, 6.97, 20.943], [7.686, 1.775, 18.896], [0.619, 9.356, 24.158], [7.62, 9.355, 24.156], [9.37, 0.006, 24.588], [7.699, 9.804, 18.842], [2.754, 9.95, 17.259], [5.887, 7.031, 20.96], [9.366, 0.366, 19.428], [9.327, 9.419, 20.792], [7.62, 0.326, 22.769], [7.529, 4.251, 16.705], [4.104, 8.624, 16.637], [9.369, 8.064, 24.526], [0.686, 8.178, 20.371], [4.057, 1.365, 19.059], [7.621, 4.109, 24.156], [5.593, 3.991, 20.1], [9.369, 5.258, 24.585], [6.753, 5.972, 15.976], [0.62, 4.107, 24.162], [5.658, 9.493, 20.282], [5.869, 2.818, 24.527], [2.276, 1.568, 20.969], [0.62, 0.324, 22.768], [0.622, 5.573, 22.769], [2.368, 2.818, 24.533], [9.372, 6.692, 23.056], [4.111, 8.103, 22.573], [3.444, 0.934, 14.569], [4.119, 5.577, 22.768], [8.88, 8.547, 16.178], [0.558, 1.699, 18.885], [7.607, 0.261, 15.206], [3.025, 2.872, 16.542], [5.676, 3.366, 16.878], [5.65, 2.314, 14.47], [1.391, 2.841, 14.389], [3.916, 5.15, 17.963], [5.922, 4.727, 13.416], [9.08, 5.865, 17.048], [5.432, 0.582, 16.989], [8.33, 4.299, 13.057], [0.62, 7.339, 16.216], [2.644, 9.837, 12.448], [4.255, 7.707, 18.492], [2.469, 3.917, 19.905], [4.557, 2.006, 16.045], [7.705, 7.195, 18.802], [3.882, 6.33, 13.738], [7.597, 7.446, 16.877], [9.649, 4.196, 20.322]]}, "structure_after_r2SCAN": {"cell_angstrom": [10.5, 10.5, 30.0], "elements": "O O O O Si O O Si Si Si O O Si O O O O Si Si O O O O O Si Si O Si O O O O O Si Si Si O Si Si Si Si O O O O O O Si O O O O O O O O O O Si Si Si O O Si O O Si O O O Si O O O Hf O O Hf O O O Hf O O Hf O Hf Hf O O O O Hf Hf Hf O O O Hf Hf O O O O O O O Hf Hf Hf Hf O O Hf Hf O O O O Hf O O Hf Hf O Hf O Hf O O O Hf O O O O O O Hf O O O O O Ba O O O Ba Ba O O O Ba Ba O O O Ta O Ba Ta O", "tags": "0100101111100111011011101001101010000000011100100110101000010000011011102121121212222122211211122112222222111111122211111211211212121212222212111111111111111111111", "positions_angstrom": [[6.782, 2.084, 7.65], [8.349, 8.44, 10.843], [2.41, 1.189, 8.448], [6.141, 0.869, 5.411], [2.408, 8.734, 11.174], [6.708, 7.78, 6.679], [3.923, 7.996, 11.147], [10.254, 2.332, 10.956], [9.679, 5.062, 9.82], [3.719, 10.206, 13.466], [3.407, 3.641, 13.328], [4.824, 8.987, 5.532], [7.979, 6.825, 7.097], [5.522, 2.606, 11.859], [4.757, 5.706, 10.405], [8.225, 5.804, 10.134], [10.348, 5.186, 8.332], [2.712, 2.11, 9.773], [7.808, 7.365, 9.792], [9.706, 1.882, 8.053], [1.293, 2.486, 10.437], [7.742, 9.209, 13.37], [6.205, 7.618, 9.55], [5.014, 4.557, 7.848], [5.071, 1.169, 11.286], [10.426, 5.354, 6.717], [1.465, 5.712, 6.265], [0.257, 6.56, 12.325], [2.035, 9.168, 9.653], [2.702, 5.34, 8.543], [0.157, 5.644, 10.969], [10.083, 3.88, 6.16], [9.375, 3.534, 10.235], [9.359, 0.531, 8.887], [7.016, 2.098, 6.038], [4.957, 0.007, 6.139], [5.346, 5.989, 5.589], [6.513, 0.741, 8.507], [1.21, 9.049, 8.171], [5.143, 7.518, 6.199], [9.977, 2.309, 6.506], [5.031, 0.097, 12.516], [10.077, 2.47, 12.517], [0.838, 5.804, 13.601], [9.336, 6.486, 6.222], [7.905, 10.429, 8.526], [3.562, 1.13, 10.72], [2.366, 6.455, 7.416], [0.948, 1.643, 6.172], [4.042, 8.929, 14.387], [6.084, 0.894, 10.051], [7.331, 5.355, 7.286], [1.296, 7.727, 11.817], [8.602, 1.874, 5.698], [3.677, 3.404, 9.659], [1.222, 7.476, 7.961], [6.362, 3.542, 5.637], [3.753, 7.246, 7.062], [2.174, 0.802, 6.852], [5.303, 7.2, 10.827], [5.979, 4.816, 6.567], [10.334, 9.829, 8.446], [5.356, 10.391, 7.736], [4.13, 4.898, 9.164], [1.809, 9.721, 6.823], [9.172, 6.984, 12.737], [4.975, 3.344, 13.235], [3.577, 0.885, 6.031], [9.596, 0.936, 10.421], [6.408, 7.226, 12.056], [7.916, 8.049, 12.375], [8.545, 7.534, 8.417], [7.374, 5.453, 22.579], [9.023, 6.806, 20.706], [2.122, 6.572, 22.875], [3.047, 6.885, 15.976], [7.547, 4.279, 18.556], [9.124, 1.321, 22.876], [9.125, 1.584, 20.762], [7.372, 7.979, 22.386], [5.97, 8.462, 16.414], [3.872, 3.988, 23.975], [3.864, 2.732, 22.392], [5.622, 7.945, 24.338], [2.122, 1.323, 22.877], [0.278, 6.705, 18.712], [5.624, 6.571, 22.87], [3.871, 9.238, 23.973], [2.125, 5.138, 24.405], [2.268, 9.284, 20.089], [0.179, 9.506, 18.668], [0.369, 7.979, 22.389], [7.239, 8.244, 20.29], [1.928, 0.219, 18.767], [3.819, 2.673, 20.323], [5.625, 5.137, 24.399], [0.37, 2.729, 22.394], [8.349, 3.074, 15.325], [5.783, 0.42, 18.894], [5.623, 1.321, 22.875], [9.123, 2.694, 24.347], [2.12, 7.945, 24.345], [5.622, -0.115, 24.402], [2.123, -0.113, 24.403], [3.872, 0.206, 22.583], [7.372, 2.729, 22.391], [5.733, 1.513, 20.696], [9.058, 5.692, 18.997], [7.249, 3.046, 20.162], [0.515, 2.846, 20.281], [3.882, 7.947, 20.281], [2.152, 6.857, 20.755], [7.438, 1.646, 18.716], [0.372, 9.234, 23.974], [7.373, 9.233, 23.972], [9.123, -0.116, 24.403], [7.453, 9.673, 18.674], [2.488, 9.822, 17.08], [5.644, 6.913, 20.769], [9.121, 0.23, 19.265], [9.087, 9.302, 20.625], [7.373, 0.204, 22.585], [7.347, 4.154, 16.549], [3.925, 8.559, 16.494], [9.122, 7.942, 24.341], [0.459, 8.058, 20.203], [3.809, 1.24, 18.863], [7.374, 3.987, 23.972], [5.351, 3.87, 19.939], [9.122, 5.136, 24.401], [6.546, 5.858, 15.823], [0.373, 3.986, 23.978], [5.424, 9.392, 20.148], [5.622, 2.696, 24.343], [2.033, 1.442, 20.78], [0.373, 0.202, 22.584], [0.375, 5.451, 22.585], [2.121, 2.696, 24.348], [9.125, 6.57, 22.872], [3.864, 7.981, 22.389], [3.267, 0.906, 14.474], [3.872, 5.455, 22.584], [8.696, 8.453, 16.026], [0.313, 1.567, 18.705], [7.451, 0.239, 15.183], [2.847, 2.859, 16.438], [5.504, 3.246, 16.798], [5.47, 2.274, 14.404], [1.243, 2.957, 14.341], [3.787, 5.09, 17.853], [5.786, 4.705, 13.353], [8.882, 5.742, 16.881], [5.182, 0.428, 16.832], [8.173, 4.283, 12.933], [0.475, 7.389, 16.187], [2.536, 9.84, 12.362], [4.06, 7.662, 18.334], [2.235, 3.789, 19.718], [4.355, 1.934, 15.96], [7.478, 7.069, 18.622], [3.725, 6.282, 13.629], [7.415, 7.335, 16.704], [9.439, 4.08, 20.14]]}, "run_times": ["melt and quench of 2 cells with the learned potential PET-MAD, 64 runs (163 atoms): 2,052 to 5,131 s each on 4 vCPUs (AMD EPYC, Intel Xeon).", "r²SCAN relaxation, 128 runs (163 atoms): 124 to 1,197 s each on 16 vCPUs (AMD EPYC, Intel Xeon).", "HSE06 single point, 4 runs (163 atoms): 412 to 1,347 s each on 16 vCPUs (AMD EPYC, Intel Xeon)."]}